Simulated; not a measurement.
{"formula": "Na3Mn2Cl8", "space_group": "C2/m", "property": "plasma frequency and Fermi velocity", "method": {"name": "r²SCAN+U+rVV10 (U = 1.7 eV on Mn)", "program": "The DFT code and BoltzTraP2 26.3.1", "known_error": "In our tests on 28 metals, its plasma frequencies missed the measured ones by 13% in the median and were mostly too high, most of all in the magnets Fe and FeSn, at 1.7 and 2.6 times the measured."}, "notes": ["BoltzTraP2 interpolated the bands from 533 irreducible k-points. The sums over the Fermi surface are at 300 K, without spin–orbit coupling. The plasma frequency is Drude's, unscreened. All electrons are taken to have one mean free path λ, which isn't calculated. Correlations that make electrons heavier are left out.", "These figures depend on the U, and this method can leave a real Mott insulator metallic.", "These are the figures of the magnetic order that is given, and can change much with that order.", "The remaining notes are on the crystal's structure and ground state.", "r²SCAN+U+rVV10 can choose the wrong magnetic order, or give one to a crystal that really has none."], "caution": "The crystal's structure or ground state is in some doubt; see the notes after the results.", "values": {"plasma_frequency_eV": 0.83, "rms_fermi_velocity_1e5_m_per_s": 0.99, "resistivity_times_mean_free_path_1e-16_ohm_m2": 78.2, "lowest_plasma_frequency_eV": 0.68, "highest_plasma_frequency_eV": 0.98, "resistivity_times_mean_free_path_along_best_axis_1e-16_ohm_m2": 61.4, "resistivity_times_mean_free_path_along_worst_axis_1e-16_ohm_m2": 112, "spin_polarisation_of_current_percent": 100}, "structure": {"cell": {"a": 13.132, "b": 7.536, "c": 6.343, "beta": 107.05}, "sites": [["Na", "2a", 0, 0, 0], ["Na", "4h", 0, 0.2592, 0.5], ["Mn", "4i", 0.2506, 0, 0.502], ["Cl", "4i", 0.1332, 0, 0.7271], ["Cl", "4i", 0.3607, 0, 0.2712], ["Cl", "8j", 0.1413, 0.2467, 0.263]], "relaxed_in": "r²SCAN+U+rVV10 (U = 1.7 eV on Mn)", "starting_structure": "a calculated one from the Alexandria database"}, "ground_state": {"method": "r²SCAN+U+rVV10", "program": "dft", "energy_above_hull_meV_per_atom": 56, "magnetic_order": "ferromagnetic"}, "notes_on_the_results": {"notes": ["The plasma frequency is 0.98 eV at 12° from c, 0.81 along b and 0.68 at 12° from the normal to the bc plane, with a root mean square of 0.83.", "The resistivity times λ is 61.4 × 10⁻¹⁶ Ω m² at 10° from c, 76.2 along b and 112 at 10° from the normal to the bc plane, with a harmonic mean of 78.2.", "The mean plasma frequency is 0.83 eV for the majority spin and 0.00 eV for the minority spin, which add in squares. In these sums the two spins have 0.63 and 0.00 states per eV and atom. With one relaxation time, the current's spin polarisation is 100%, in favour of the majority spin.", "The remaining notes are on the crystal's structure and ground state.", "The crystal's relaxation moved far from the starting structure.", "The crystal comes out as a metal with its U, which suits insulators: a U favours moments, and an order of charges or orbitals that would open a gap can be missed."]}, "run_times": {"this_property": ["r²SCAN+U+rVV10 single point with band energies, 5 runs (13 atoms, 320 k-points, spin-polarised): from 48 s (bands at 533 k-points) to 80 s (bands at 320 k-points) on 16 vCPUs, summing to 5.2 min.", "BoltzTraP2, band interpolation and Boltzmann transport, 3 runs (13 atoms, 2 bands): from 2 s (76 irreducible k-points) to 2 s (533 irreducible k-points) on 4 vCPUs (AMD EPYC), summing to 6 s.", "Together these used 84 vCPU-minutes."]}}